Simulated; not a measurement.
{"formula": "MnCO3", "space_group": "Pnma", "property": "refractive index and optical absorption", "method": {"name": "r²SCAN+U by independent particles, moved to HSE06's gap, without excitons, local fields, phonons or spin–orbit coupling", "program": "dft", "known_error": "We have no test on magnets, and in our tests on 54 other crystals with direct gaps over 1.2 eV, it missed the refractive index measured below the gap by 3% on average."}, "notes": ["In a magnet one shift for all transitions is crude, and those within an ion's own shell, which colour many such crystals, are missing.", "The onsets share the error of HSE06's gap. We have no test on such salts of divalent manganese, and in our tests on ten ionic halides without moments, to which it gave 4 to 6 eV, HSE06 was 1.1 to 2.6 eV narrower than the measured band gap.", "Coordinates of k are in the reciprocal axes of the conventional cell.", "The remaining notes are on the crystal's structure and ground state.", "In our tests on oxides of divalent Mn or Ni, the gap in r²SCAN with a U was mostly too narrow, by up to 1.8 eV.", "r²SCAN+U can choose the wrong magnetic order, or give one to a crystal that really has none."], "values": {"refractive_index_at_long_wavelengths": 1.74, "electronic_permittivity": 3.02, "refractive_index_at_589_nm": 1.76, "refractive_index_at_589_nm_by_polarisation": {"along a": 1.67, "along b": 1.83, "along c": 1.78}, "birefringence_at_long_wavelengths": 0.144, "birefringence_at_589_nm": 0.154, "abbe_number": 46, "onset_of_direct_absorption_at_1_per_μm_eV": 5.52, "onset_above_band_gap_eV": 0.11, "onset_of_direct_absorption_at_10_per_μm_eV": 5.83, "direct_absorption_at_589_nm_per_μm": 0, "efficiency_of_an_ideal_solar_cell_0.5_μm_thick_by_direct_absorption_percent": 0.0}, "measured": ["Measured on MnCO3 (calcite type, R-3c): refractive index 1.738 (geometric mean of ordinary (twice) and extraordinary indices).", "Measured on MnCO3 (rhodochrosite, R-3c): refractive index 1.816 (single crystal, at 589 nm, in the basal plane, typical natural crystal, varies with composition).", "Measured on MnCO3 (R-3c): refractive index 1.597 (at 589 nm, along c, extraordinary index in visible light).", "Measured on MnCO3 (R-3c): refractive index 1.816 (at 589 nm, in the basal plane, ordinary index in visible light).", "Measured on MnCO3 (rhodochrosite, R-3c): refractive index 1.6 (single crystal, at 589 nm, along c).", "Measured on MnCO3 (rhodochrosite, R-3c): refractive index 1.817 (at 589 nm, in the basal plane).", "Measured on MnCO3 (rhodochrosite, R-3c): refractive index 1.596 (single crystal, at 589 nm, along c).", "Measured on MnCO3 (rhodochrosite, R-3c): size of the birefringence 0.22 (at 589 nm)."], "structure": {"cell": {"a": 6.133, "b": 7.865, "c": 4.414}, "sites": [["Mn", "4a", 0, 0, 0], ["C", "4c", 0.134, 0.25, 0.4915], ["O", "4c", 0.0456, 0.25, 0.2288], ["O", "8d", 0.1815, 0.1081, 0.6216]], "relaxed_in": "r²SCAN+U (U = 1.7 eV on Mn)", "starting_structure": "a calculated one from the Open Quantum Materials Database"}, "ground_state": {"method": "r²SCAN+U", "program": "dft", "energy_above_hull_meV_per_atom": 32, "magnetic_order": "antiferromagnetic"}, "notes_on_the_results": {"notes": ["Every transition is moved up by 1.12 eV, which makes the least direct gap 5.41 eV, as in HSE06. That is also its band gap.", "The transition across r²SCAN+U's least direct gap, at the zone-boundary point k = (0, 0.5, 0.5), is weak: its Kane energy 2|p|²/m is 0.37 eV, as a mean over polarisations (0.00 along a, 0.85 along b and 0.26 along c). The first transition at that point whose mean Kane energy is 1 eV or more lies 3.04 eV higher.", "Some polarisation reaches 1 per μm at 5.44 eV, and at 5.62 eV all of them do, a spread of 0.18 eV. By axis, it is first reached at 5.62 eV along a, 5.44 eV along b and 5.57 eV along c.", "Up to 12 eV, the mean ε₂, smoothed by 0.1 eV, has peaks of 2.0 at 6.4 eV, 3.5 at 8.9 eV and 3.0 at 9.9 eV.", "The remaining notes are on the crystal's structure and ground state.", "The crystal lies 32 meV per atom above another structure of this formula, a measured one (COD 2101387) in space group R-3c."]}, "run_times": {"this_property": ["HSE06 single point with band energies (20 atoms, 45 k-points, bands at 7 k-points, spin-polarised): 38 s on 16 vCPUs (AMD EPYC).", "r²SCAN+U single point with independent-particle optics (20 atoms, 200 k-points, 100-point k-mesh for the optics, 145 bands, k·p interpolation between the k-points, spin-polarised): 52 s on 16 vCPUs (AMD EPYC).", "r²SCAN+U single point with independent-particle optics (20 atoms, 200 k-points, 1 k-point for the optics, 52 empty bands, spin-polarised): 37 s on 16 vCPUs (AMD EPYC).", "Together these used 34 vCPU-minutes."]}}